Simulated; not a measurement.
{"formula": "MgO", "space_group": "Fm-3m", "property": "relaxed structure and ground state", "method": {"name": "PBE+D3", "program": "dft", "in_general": "The crystal is relaxed with density functional theory in a plane-wave PAW code, using PBE+D3, with spin. That is PBE, a GGA functional, with the D3(BJ) correction for dispersion forces. DFT starts from a learned potential's guess (PET-MAD or PET-OMat) where that lies near the starting structure, and from the starting structure too where the guess goes far. A few collinear magnetic orders are tried wherever a moment survives, and the relaxation keeps the starting symmetry unless such an order lowers it. All this is at 0 K, for perfectly ordered crystals, without zero-point energy, spin–orbit coupling or a Hubbard U."}, "values": {"volume_Å3_per_atom": 9.31, "density_g_per_cm3": 3.59, "formation_energy_eV_per_atom": -2.824, "band_gap_eV": 4.77, "least_direct_gap_eV": 4.77, "magnetic_order": "none"}, "structure": {"cell": {"a": 4.208}, "sites": [["Mg", "4a", 0, 0, 0], ["O", "4b", 0.5, 0.5, 0.5]], "relaxed_in": "PBE+D3", "starting_structure": "a measured one from the Crystallography Open Database", "before_relaxation": {"space_group": "Fm-3m", "cell": {"a": 4.212}, "sites": [["Mg", "4a", 0, 0, 0], ["O", "4b", 0.5, 0.5, 0.5]]}}, "measured": ["Measured at 298 K: a = 4.212 Å (Fiquet et al., Physics and Chemistry of Minerals, 1999; COD 9006768). The relaxed volume is 0.3% smaller."], "notes_on_the_results": {"notes": ["Relaxed MgO: space group Fm-3m, 2 atoms in the primitive cell, 9.31 Å³ per atom, 3.59 g/cm³", "Neighbours: Mg has 6 O at 2.10 Å [MgO₆ octahedron]. O has 6 Mg at 2.10 Å. The shortest Mg–Mg distance is 2.98 Å.", "Formation energy: −2.824 eV per atom, from hcp Mg (space group P6_3/mmc) and O₂ molecules.", "Magnetism: no moments survive from a start with parallel spins.", "Band gap (PBE+D3): 4.77 eV, direct, at Γ."]}, "run_times": {"this_calculation": ["PBE+D3 single point, 2 runs (2 atoms): 1 s (2,000 k-points) and 6 s (8×8×8 k-mesh, spin-polarised) on 4 vCPUs (Intel Xeon).", "PBE+D3 relaxation (2 atoms, 8×8×8 k-mesh, 4 steps): 3 s on 4 vCPUs (Intel Xeon).", "PBE+D3 single point with band energies, 2 runs (2 atoms, 8×8×8 k-mesh): 2 s (bands at 108 k-points) and 2 s (bands at 2 k-points) on 4 vCPUs (Intel Xeon).", "s-dftd3, D3 dispersion energies at several volumes (2 atoms): 1 s on 4 vCPUs (AMD EPYC).", "Together these used 60 vCPU-seconds."]}}